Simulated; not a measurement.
{"step": "CHCHCHCHCH* → CHCHCCHCH* + H*", "face": "δ-Ni₂Si(100)", "about": "Part of a network of reactions for the thermal atomic layer deposition of Ni2Si on itself. The slab was cut from the crystal at rev-vdW-DF2's lattice (a = 5.016, b = 3.715, c = 7.040 Å), and is 6.9 Å thick, with its lowest 44% of atoms held and Ni outermost. In rev-vdW-DF2 it had the lowest surface energy, by only 1 to 3%, of 57 endings of 9 low-index faces that aren't polar, each in its smallest cell, at chemical potentials midway between those of the film's equilibria with its two neighbouring solids. In rev-vdW-DF2's tests of this slab with Cl, CO and an adatom, a finer k-mesh than the energies' moved an energy of adsorption by up to 0.007 eV (0.5%), a wider cell (where the site was the same) by 0.009 eV (0.7%), and more held layers by 0.07 eV (5.0%), where the percentages are of those energies' mean size. The film is taken to be this form of the crystal, though it may grow in another, or be amorphous.", "method": "Plane-wave PAW DFT in our DFT code. rev-vdW-DF2 made the structures and vibrations, from starts that learned potentials proposed, and r²SCAN+rVV10, optB88-vdW and RPBE are single points on those structures. optB88-vdW is close kin to rev-vdW-DF2, so their agreement shows little, and RPBE has no dispersion, so it binds large fragments too weakly. A star marks what is adsorbed. Each fragment is alone in its cell on a clean face, where a film that grows is crowded and rough. Energies are electronic, with no zero-point energy unless they say so. The slab is Ni48Si24, with its lowest 32 atoms held, in a cell of 1.05 nm² by 22.5 Å, with a dipole correction. Its k-mesh is 2×2 shifted for structures and 3×3 for energies, which are extrapolated from a Gaussian smearing of 0.2 eV. Each energy had a search for lower electronic states. rev-vdW-DF2's also tested for a magnet, and the other methods have spin only where it found one. Wavenumbers are with the slab held still, so by the reduced mass the stretch of a bond to one of its atoms is too low, by up to about half where that atom is much the lighter. Reactants and products are each at their lowest found, and apart, from runs that aren't among those timed here. Atoms count as bonded within 1.22 times the sum of their covalent radii plus 0.1 Å, and hollows of different stacking aren't told apart.", "search": "The learned potential PET-MAD began 18 scans and 40 guesses with the bonds half made, and refined the lowest, which it also tried at 24 other places. Another learned potential climbed from 32 copies of the lowest tops. DFT tried 3 of the lowest paths, and a lower one may exist. Moves between sites and conformers are taken to be faster than the step. One calculator jumped between all these structures, which is the likely cause of any warning on its trajectory's energy.", "known_errors": ["Against 15 barriers of small molecules on Ru, Rh, Ir and NiAl, derived from measurements (three are those of functionals that match molecular beams, one of them RPBE), the mean absolute error was 0.41 eV (46% of the mean size) in rev-vdW-DF2, 0.50 (55%) in r²SCAN+rVV10, 0.35 (39%) in optB88-vdW and 0.16 (18%) in RPBE. On average rev-vdW-DF2 put the 7 from the gas 0.56 eV (77%) too low, the 5 splittings on the surface 0.29 eV (31%) too low and the 3 recombinations 0.28 eV (22%) too high. In rev-vdW-DF2, 29 differences between them of over 0.2 eV (0.87 on average) were 58% off, and 86% had the right sign. So rev-vdW-DF2 missed our pass mark (0.2 eV and 25%, with differences under 50% off and 85% right in sign). RPBE met it. Trends between faces are barely tested. No measured case had a halogen, a precursor or a large ligand, or was on Mo or a silicide.", "A random 162 steps were searched again on PET-MAD alone, about three times as hard and from another seed. In rev-vdW-DF2 its top was over 0.1 eV lower (about 14% of a typical barrier) in 24, and that much higher in 11. Only 10 of the lower ones were converged saddles that lead to the products, and those were at most 0.5 eV lower.", "As a test of the program alone, VASP made r²SCAN+rVV10 single points on the same structures for 1099 steps of smaller fragments without spin. Its barriers differed from our DFT code's by a mean 0.004 eV (0.6% of their mean size), and by at most 0.03."], "outcome": "The top is a saddle that was converged on DFT's forces, with a negative curvature along its mode. DFT relaxations from its two sides gave the structures before and after it. Those could stop at 0.05 eV/Å, so either may be a shelf and no true minimum.", "top_above_the_reactants_eV": {"rev-vdW-DF2": 0.86, "r²SCAN+rVV10": 0.69, "optB88-vdW": 0.97, "RPBE": 0.83, "range": "0.28 eV, 33% of their mean size (0.28 eV without RPBE)"}, "reaction_energy_eV": {"rev-vdW-DF2": 0.0, "r²SCAN+rVV10": -0.23, "optB88-vdW": 0.1, "RPBE": -0.02, "range": "0.33 eV, of values near zero (0.33 eV without RPBE)", "signs": "differ"}, "rates": {"about": "By transition-state theory, at kT/h over the highest in free energy of the top and the two sides, with no tunnelling, diffusion or count of equivalent paths. Where two fragments meet, a constant is per site, and is to be multiplied by both coverages. The adsorbate's atoms vibrate harmonically on a rigid slab, with imaginary modes and those under 50 cm⁻¹ raised to that, which understates the entropy of what is loosely bound.", "°C": [200, 300, 400], "forward": {"rev-vdW-DF2_zero_point_change_to_the_top_eV": -0.14, "rev-vdW-DF2_prefactor_over_the_top_at_300_°C_per_s": "7.8e+12", "log10_rate_constant_per_s": {"rev-vdW-DF2": [5.1, 6.5, 7.5], "r²SCAN+rVV10": [6.9, 8.0, 8.8], "optB88-vdW": [4.0, 5.6, 6.8], "RPBE": [5.5, 6.8, 7.8], "range": [2.9, 2.4, 2.0], "range_without_RPBE": [2.9, 2.4, 2.0]}}, "backward": {"rev-vdW-DF2_zero_point_change_to_the_top_eV": -0.02, "rev-vdW-DF2_prefactor_over_the_top_at_300_°C_per_s": "5.8e+12", "log10_rate_constant_per_s": {"rev-vdW-DF2": [3.8, 5.4, 6.5], "r²SCAN+rVV10": [3.1, 4.8, 6.0], "optB88-vdW": [3.7, 5.3, 6.5], "RPBE": [3.9, 5.5, 6.6], "range": [0.8, 0.7, 0.6], "range_without_RPBE": [0.7, 0.6, 0.5]}}}, "in_rev-vdW-DF2": {"apart": {"CHCHCHCHCH*": "C to 2 Ni (×2); C to 1 Ni (×3)", "CHCHCCHCH*": "C to 2 Ni (×2); C to 1 Ni (×2); C to 1 Ni and 1 Si", "H*": "H to 2 Ni"}, "along_the_path": {"before": {"eV_against_the_top_on_the_structures_mesh": -0.05, "parting_C5–H6_Å": 1.19, "bonded": "C to 2 Ni (×2); C to 1 Ni (×2); H to 1 Ni; C to 1 Ni and 1 Si"}, "top": {"eV_against_the_top_on_the_structures_mesh": 0.0, "parting_C5–H6_Å": 1.41, "bonded": "C to 2 Ni (×2); C to 1 Ni (×2); H to 1 Ni; C to 1 Ni and 1 Si"}, "after": {"eV_against_the_top_on_the_structures_mesh": -0.79, "parting_C5–H6_Å": 2.79, "bonded": "C to 2 Ni (×2); C to 1 Ni (×2); H to 2 Ni; C to 1 Ni and 1 Si"}}, "at_the_top": {"bonds_to_the_slab_Å": {"C1–Ni(s)": [1.92, 2.11], "C3–Ni(s)": [2.06], "C5–Ni(s)": [2.03, 2.08], "H6–Ni(s)": [1.61], "C7–Ni(s)": [2.1], "C9–Si(s)": [1.89], "C9–Ni(s)": [2.13]}, "own_bonds_Å": {"C1–C3": 1.41, "C3–C5": 1.44, "C5–C7": 1.46, "C7–C9": 1.4}, "bader_charge_e": -1.3, "bader_charges_e": {"C1": -0.3, "C3": -0.07, "C5": -0.28, "C7": -0.06, "C9": -0.73}, "work_function_eV": {"clean": 4.95, "with_it": 4.28}, "d_band_centre_of_the_bonded_atoms_when_clean_eV": -1.43, "largest_move_of_a_slab_atom_Å": 0.64, "wavenumbers_cm-1": "703i 175 207 220 279 357 406 415 469 492 532 659 720 757 819 897 928 955 1094 1159 1197 1231 1288 1363 1406 1567 2972 2979 2999 3007", "structure_Å": "C1 0.00 0.00 1.35; H2 -0.43 0.81 1.96; C3 -0.05 -1.27 1.95; H4 -0.54 -1.39 2.93; C5 0.34 -2.48 1.27; H6 1.64 -2.15 0.83; C7 0.41 -3.81 1.88; H8 0.74 -3.84 2.93; C9 0.35 -5.01 1.17; H10 0.69 -5.89 1.73; Ni(s) 0.63 0.56 -0.38; Ni(s) -1.01 -1.39 0.12; Ni(s) 1.60 -3.62 0.16; Si(s) -0.10 -5.38 -0.62"}}, "run_times": ["a search for a fragment's poses with the learned potential PET-MAD (82 atoms): 758 s on 16 vCPUs (AMD EPYC).", "a search for a step's saddles with the learned potential PET-MAD (82 atoms): 536 s on 16 vCPUs (AMD EPYC).", "rev-vdW-DF2 search for a saddle and its ends in our DFT code, with the learned potential PET-MAD choosing the steps, 2 runs (82 atoms): 295 to 483 s each on 16 vCPUs (AMD EPYC).", "rev-vdW-DF2 relaxation of a slab in our DFT code (72 atoms): 23 s on 16 vCPUs (AMD EPYC).", "rev-vdW-DF2 single point on a slab in our DFT code, with a search for lower electronic states, 3 runs (72 to 82 atoms): 21 to 202 s each on 16 vCPUs (AMD EPYC).", "r²SCAN+rVV10 single point on a slab in our DFT code, with a search for lower electronic states, 2 runs (72 to 82 atoms): 89 to 110 s each on 16 vCPUs (AMD EPYC).", "optB88-vdW single point on a slab in our DFT code, with a search for lower electronic states, 2 runs (72 to 82 atoms): 32 to 43 s each on 16 vCPUs (AMD EPYC).", "RPBE single point on a slab in our DFT code, with a search for lower electronic states, 2 runs (72 to 82 atoms): 26 to 32 s each on 16 vCPUs (AMD EPYC).", "searches for saddles and their ends with a learned potential, and not DFT (82 atoms): 25 s on one shared H100.", "rev-vdW-DF2 force constants of an adsorbate by finite differences in our DFT code, 2 runs (82 atoms): 577 to 649 s each on 16 vCPUs (AMD EPYC)."]}